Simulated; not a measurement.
{"formula": "MnScWO6", "space_group": "P4_2nm", "property": "relaxed structure and formation energy", "method": {"name": "r²SCAN+U (U = 1.7 eV on Mn and 3 eV on W)", "program": "dft", "known_error": "On oxides and halides with a U in our tests, it missed measured formation enthalpies by 0.03 eV per atom and volumes by 1% on average. Its competing phases and elements may have used one too. Put on one zero, their energies agreed within 0.13 meV per atom in nine of ten, but about one magnetic run in fifty ended in another state."}, "notes": ["A learned potential took the relaxation's first steps, and DFT finished it. No distortion of lower symmetry was looked for, except any that an order of spins or orbitals brings, so the crystal may be unstable against one.", "The values with spin–orbit coupling rest on a further run, with no atom moved and the spins started along c. All the others leave it out.", "The hull is built from a list of measured and predicted phases of these elements, in the same method. Most of those were relaxed by a learned potential and then loosely by DFT, which in a few left the potential's cell as it was.", "The energies of the metals with a U, and of O₂, F₂ and Cl₂, each have a shift that is fitted to measured formation enthalpies.", "A label such as O1 counts that element's sites, in the structure's order.", "Our list of phases has no other structure of this formula, so none was compared.", "Its gap is called direct or indirect in the zone of the magnetic cell, which is twice as large as the crystal's primitive cell and folds its bands.", "The formation energy isn't corrected for spin–orbit coupling.", "In our tests on oxides, the gap in r²SCAN with a U missed measured ones by 0.5 eV on average, and was about as often too wide as too narrow.", "r²SCAN+U can choose the wrong magnetic order, or give one to a crystal that really has none."], "caution": "Some of these results are doubtful; see the notes after them.", "structure": {"cell": {"a": 4.743, "c": 9.043}, "sites": [["Mn", "2a", 0, 0, 0], ["Sc", "2a", 0, 0, 0.3311], ["W", "2a", 0, 0, 0.6645], ["O", "4c", 0.1841, 0.1841, 0.834], ["O", "4c", 0.1902, 0.1902, 0.5172], ["O", "4c", 0.2065, 0.2065, 0.1619]], "relaxed_in": "r²SCAN+U (U = 1.7 eV on Mn and 3 eV on W)", "before_relaxation": {"source": "a calculated one from the Alexandria database", "space_group": "P4_2nm", "cell": {"a": 4.812, "c": 9.175}, "sites": [["Mn", "2a", 0, 0, 0], ["Sc", "2a", 0, 0, 0.331], ["W", "2a", 0, 0, 0.6646], ["O", "4c", 0.1849, 0.1849, 0.8324], ["O", "4c", 0.19, 0.19, 0.5147], ["O", "4c", 0.2055, 0.2055, 0.1627]]}}, "values": {"formation_energy_eV_per_atom": -2.629, "energy_above_hull_meV_per_atom": 34, "band_gap_eV": 1.35, "gap_is_direct": false, "least_direct_gap_eV": 1.38, "density_g_per_cm3": 6.2, "volume_Å3_per_atom": 11.3, "magnetic_order": "antiferromagnetic", "kind_of_order_is_decided_in_this_method": true, "net_moment_μB_per_formula_unit": 0.0, "band_gap_with_spin_orbit_eV": 1.31, "dimensions_of_bonding": 3, "is_polar": true, "nearest_neighbours_Å": {"W–O": 1.84, "Mn–O": 1.94, "Sc–O": 2.06}, "neighbours": {"Mn": "6 O (2 at 1.94, 2 at 2.02 and 2 at 2.08 Å) [MnO₆ octahedron, angles 79 to 97°]", "Sc": "6 O (2 at 2.06, 2 at 2.11 and 2 at 2.12 Å) [ScO₆ octahedron, angles 74 to 101°]", "W": "6 O (2 at 1.84 and 4 at 1.97 Å) [WO₆ octahedron, angles 78 to 97°]", "O1": "1 Mn at 1.94 Å, 1 W at 1.97 Å and 1 Sc at 2.12 Å", "O2": "1 W at 1.84 Å, 1 Mn at 2.08 Å and 1 Sc at 2.11 Å", "O3": "1 W at 1.97 Å, 1 Mn at 2.02 Å and 1 Sc at 2.06 Å"}, "shortest_distances_of_other_pairs_Å": {"Mn–Sc": 2.99, "Sc–W": 3.02, "Mn–W": 3.03}, "lowest_mixture_of_other_formulas": [{"formula": "MnWO4", "space_group": "P2/c", "share_of_atoms": 0.333, "formation_energy_eV_per_atom": -2.255, "structure_is_from": "the Materials Project"}, {"formula": "Mn2Sc2O7", "space_group": "Fd-3m", "share_of_atoms": 0.306, "formation_energy_eV_per_atom": -2.83, "structure_is_from": "the Materials Project"}, {"formula": "Sc2WO6", "space_group": "P321", "share_of_atoms": 0.25, "formation_energy_eV_per_atom": -3.208, "structure_is_by_analogy": true}, {"formula": "WO3", "space_group": "Pbcn", "share_of_atoms": 0.111, "formation_energy_eV_per_atom": -2.2, "structure_is_from": "the Materials Project"}], "energy_above_that_mixture_meV_per_atom": 34}, "notes_on_the_results": {"notes": ["Through its 6 O, Mn shares edges with 1 Sc and 1 W, and corners with 4 Sc and 4 W. Through its 6 O, Sc shares edges with 1 Mn and 1 W, and corners with 4 Mn and 4 W. Through its 6 O, W shares edges with 1 Mn and 1 Sc, and corners with 4 Mn and 4 Sc.", "The formation energy is relative to Mn's fitted energy, hcp Sc (ferromagnetic in r²SCAN, unlike the real metal; the moments lower that metal by about 40 meV per Sc atom), W's fitted energy and O₂'s fitted energy.", "Occupations of the d shells' natural orbitals, out of 1 for each spin, with U = 1.7 eV on Mn and 3 eV on W: Mn, majority 0.99 × 3, 0.97, 0.45 and minority 0.24, 0.15, 0.07, 0.06 × 2; W, majority 0.40, 0.39, 0.34, 0.33, 0.32 and minority 0.40, 0.39, 0.33, 0.32, 0.30.", "The electrons with a U may settle in several states, and this is the lowest that a search found in this cell."]}, "run_times": {"relaxation_and_ground_state": ["The learned potential PET-OMat, first guess at the structure, which DFT may not use (18 atoms): 7 s on 4 vCPUs (Intel Xeon).", "r²SCAN+U single point, 10 runs (spin-polarised): from 17 s (18 atoms, 75 k-points, light settings) to 50 s (18 atoms, 75 k-points) on 4 vCPUs, summing to 5.1 min.", "r²SCAN+U single point, 5 runs (36 atoms, spin-polarised): from 19 s (32 k-points, light settings) to 82 s (96 k-points) on 16 vCPUs (AMD EPYC), summing to 3.3 min.", "r²SCAN+U search for the lowest filling of the orbitals, 2 runs (spin-polarised, light settings): 15 s (18 atoms, 18 k-points) and 54 s (36 atoms, 12 k-points) on 4 vCPUs.", "r²SCAN+U relaxation (18 atoms, 75 k-points, spin-polarised, 7 steps): 20 s on 16 vCPUs (AMD EPYC).", "r²SCAN+U single point with band energies, 3 runs (36 atoms, spin-polarised): from 31 s (24 k-points, bands at 14 k-points) to 3.0 min (96 k-points, bands at 75 k-points) on 16 vCPUs (AMD EPYC), summing to 4.7 min.", "r²SCAN+U+SOC single point with band energies (36 atoms, 24 k-points, bands at 14 k-points): 4.7 min on 16 vCPUs (AMD EPYC).", "Together these used 3.9 vCPU-hours."]}}